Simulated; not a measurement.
{"formula": "CaMnB2O5", "space_group": "P2_1/c", "property": "band gap", "method": {"name": "HSE06, without phonons or spin–orbit coupling", "program": "dft", "known_error": "We have no test on such salts of divalent manganese, and in our tests on ten ionic halides without moments, to which it gave 4 to 6 eV, HSE06 was 1.1 to 2.6 eV narrower than the measured band gap."}, "notes": ["Excitations within a partly filled d shell can absorb light far below this gap.", "Coordinates of k are in the reciprocal axes of the conventional cell.", "The remaining notes are on the crystal's structure and ground state.", "r²SCAN+U can choose the wrong magnetic order, or give one to a crystal that really has none."], "values": {"band_gap_eV": 4.93, "gap_type": "indirect, but nearly direct", "valence_top_at": "zone-boundary point k = (0.5, 0, 0)", "conduction_bottom_at": "Γ", "least_direct_gap_eV": 4.94, "least_direct_gap_at": "Γ", "sizes_of_the_largest_moments_within_atomic_spheres_μB": {"Mn": 4.26}}, "structure": {"cell": {"a": 12.429, "b": 11.401, "c": 5.655, "beta": 102.37}, "sites": [["Ca", "4e", 0.0881, 0.1274, 0.1491], ["Ca", "4e", 0.4066, 0.6178, 0.3753], ["Mn", "4e", 0.2372, 0.6284, 0.7493], ["Mn", "4e", 0.2648, 0.129, 0.7538], ["B", "4e", 0.0104, 0.6193, 0.8506], ["B", "4e", 0.1715, 0.6234, 0.1995], ["B", "4e", 0.3296, 0.1145, 0.2907], ["B", "4e", 0.4918, 0.1254, 0.6285], ["O", "4e", 0.0565, 0.6264, 0.1024], ["O", "4e", 0.0658, 0.5752, 0.6889], ["O", "4e", 0.092, 0.1658, 0.724], ["O", "4e", 0.2138, 0.6952, 0.3879], ["O", "4e", 0.2391, 0.5522, 0.1032], ["O", "4e", 0.2677, 0.19, 0.3935], ["O", "4e", 0.2802, 0.0434, 0.1049], ["O", "4e", 0.408, 0.6774, 0.8095], ["O", "4e", 0.438, 0.0874, 0.7997], ["O", "4e", 0.4445, 0.1117, 0.3778]], "relaxed_in": "r²SCAN+U (U = 1.7 eV on Mn)", "starting_structure": "a calculated one from the Materials Project"}, "ground_state": {"method": "r²SCAN+U", "program": "dft", "energy_above_hull_meV_per_atom": 0, "band_gap_eV": 3.96, "magnetic_order": "antiferromagnetic"}, "notes_on_the_results": {"notes": ["At their nearest, the two edges' k-points lie 0.26 Å⁻¹ apart."]}, "run_times": {"this_property": ["HSE06 single point with band energies (72 atoms, 8 k-points, bands at 4 k-points, spin-polarised): 76 s on 32 vCPUs (AMD EPYC)."]}}